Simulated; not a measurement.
{"formula": "BaSr2O3", "space_group": "Immm", "property": "point defect", "of": {"defect": "Li on Sr's site"}, "method": {"name": "HSE06 supercell at one k-point, with the atoms held where r²SCAN left them after a search in PBEsol, and corrected for its size", "program": "VASP 6.6.1, with our DFT code for the band gap and the permittivities, and pydefect 0.10.1 for the correction", "known_error": "Only two deep acceptors' levels were checked, which were 0.06 and 0.13 eV deeper than measured; it binds localised holes less deeply than our study in r²SCAN, by up to 2 eV in the widest gaps."}, "notes": ["Charges from +1 to −1 were calculated, in a supercell of 54 atoms whose images lie 11.2 Å apart. There, at one mean-value k-point, away from Γ, VASP relaxed eleven defect structures with PBEsol, and then, with r²SCAN, the best at each charge that the defect held. A relaxation stops, often at its first step in the second functional, once it is predicted to gain under 4 meV more in the first or 8 meV in the second, and that gain is counted. One that runs out of steps may have up to 50 meV left. The size correction (after Kumagai and Oba) uses a static permittivity of 24 to 33 by axis.", "This Li has no valence electron left to give once the defect's charge is −1, so at +1 the further holes are on the host's atoms. Only the nearest neighbours are listed, so longer bonds may be left out.", "The remaining notes are on the crystal's structure and ground state.", "The gap in r²SCAN is typically 20 to 30% too narrow, by our tests."], "caution": "Some of these results are doubtful; see the notes after them.", "structure": {"cell": {"a": 3.726, "b": 5.301, "c": 11.267}, "sites": [["Ba", "2a", 0, 0, 0], ["Sr", "4i", 0, 0, 0.3316], ["O", "2d", 0.5, 0, 0.5], ["O", "4j", 0.5, 0, 0.1783]], "relaxed_in": "r²SCAN", "starting_structure": "a calculated one from the Alexandria database"}, "values": {"host_band_gap_eV": 3.92, "stable_charges": null, "transition_levels": [{"charges": "+1/-1", "above_valence_band_eV": null, "below_conduction_band_eV": null}]}, "ground_state": {"method": "r²SCAN", "program": "our DFT code", "energy_above_hull_meV_per_atom": 25, "magnetic_order": "none"}, "notes_on_the_results": {"notes": ["VASP then ran HSE06 on three of the defect's structures and on the perfect cell, with the atoms held. Those are the states that were stable in r²SCAN or might become so, and the hybrid hasn't tested any other charge. The valence-band top is the perfect cell's highest level, moved by r²SCAN's step from its k-point to the true top, and the gap of 3.9 eV is HSE06's by our DFT code.", "As the Fermi level rises through the gap, the defect's charge seems to go from +1 to −1. (+1/−1) isn't settled: at a charge of 0, the study in r²SCAN, with self-interaction taken out, traps its hole, and the hybrid binds it less than that study does, and by under 0.6 eV if at all, on a structure from that study. Whatever that state's energy, the charges +1 and −1 cross 0.21 eV above the valence-band top and 3.72 eV below the conduction-band bottom, so the acceptor level is at least that deep. The charge of +1 may not be stable at all, since the state at a charge of 0 may lie lower.", "Counting from the valence-band top, the study from r²SCAN's energies, in the same gap, has (0/−1) at 0.51 eV. That study's energy at a charge of 0 isn't plain r²SCAN's, whose self-interaction tends to spread a carrier. The trapped hole's energy is taken from its orbital, as calculated in the same structure without that carrier.", "At a charge of −1, it has 3 O at 2.10 to 2.21 Å, where Sr had 6 O at 2.54 to 2.66 Å (of which 3 O are now 3.42 to 3.45 Å away), and lies 0.8 Å off the site. At a charge of +1, it has 3 O at 1.91 to 2.47 Å, where Sr had 6 O at 2.54 to 2.66 Å (of which 3 O are now 2.92 to 3.13 Å away), and lies 0.6 Å off the site, and one O atom has moved 2.6 Å off its site, and two O have formed a bond of 1.50 Å.", "At a charge of +1, HSE06 leaves a force of 0.9 eV/Å, net of any in the perfect cell, on an atom, so that state might gain up to some tenths of an eV by relaxing. With self-interaction taken out, the study in r²SCAN traps a hole 0.51 eV from the valence-band top, at a charge of 0. Methods can differ by half an eV or more on such a carrier, even on one structure.", "These further numbers aren't settled. A state at a charge of 0 isn't counted, since a carrier is bound less than in r²SCAN with its self-interaction taken out. If it is counted, then by HSE06's own states, at +1, 0 and −1, the metastable (0/−1) lies 0.20 eV above the valence-band top.", "No starting structure put a second hole into the first one's distortion, so a state with two may lie lower than any here, which would deepen its level or add one.", "HSE06 often makes so wide a gap too narrow, by a few tenths of an eV or, in the widest, by over 2 eV, so levels may lie further from one edge or both than is given, and one just inside the true gap may be missed.", "Another form of this crystal is 4 meV per atom lower, so this one may be unstable to a distortion that this supercell can't hold."]}, "run_times": {"this_property": ["Our DFT code, r²SCAN single point (6 atoms, 72 k-points): 7 s on 4 vCPUs (AMD EPYC).", "Our DFT code, HSE06 single point with band energies (6 atoms, 72 k-points, bands at 1 k-point): 9 s on 16 vCPUs (AMD EPYC).", "Our DFT code, r²SCAN single point with band energies (6 atoms, 243 k-points, bands at 4 k-points): 8 s on 4 vCPUs (AMD EPYC).", "Our DFT code, r²SCAN DFPT Γ-point phonons, permittivity and Born charges with their ground state (6 atoms, 135 k-points, further k-points of its own for the field's response): 19 s on 16 vCPUs (AMD EPYC).", "pydefect, finite-size charge corrections, 21 runs: 1 to 5 s each on 4 vCPUs, summing to 60 s.", "Its runs, timed or not, include those on the perfect crystal, and the semilocal search for the defect's structures."]}}